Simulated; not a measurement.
{"formula": "YRu2P2", "space_group": "I4/mmm", "property": "relaxed structure and formation energy", "method": {"name": "r²SCAN", "program": "dft", "known_error": "On compounds other than oxides and halides in our tests, it missed measured formation enthalpies by 0.06 eV per atom and volumes by 1.6% on average. Its competing phases and elements may have used any of our builds. Put on one zero, their energies agreed within 0.13 meV per atom in nine of ten, but about one magnetic run in fifty ended in another state."}, "notes": ["A learned potential took the relaxation's first steps, and DFT finished it. No distortion of lower symmetry was looked for, except any that an order of spins or orbitals brings, so the crystal may be unstable against one.", "The hull is built from a list of measured and predicted phases of these elements, in the same method. Most of those were relaxed by a learned potential and then loosely by DFT, which in a few left the potential's cell as it was.", "In our tests the cohesive energies of 22 transition metals missed by 0.4 eV per atom on average, and a compound carries its elements' errors in proportion.", "The states at the Fermi level are averaged over about 0.1 eV.", "The formation energy is relative to hcp Y (ferromagnetic in r²SCAN, unlike the real metal; the moments lower that metal by about 40 meV per Y atom), hcp Ru and black P (measured enthalpies usually start from red P or else from white P, which lies higher).", "Our list of phases has no other structure of this formula, so none was compared."], "values": {"formation_energy_eV_per_atom": -1.133, "energy_above_hull_meV_per_atom": 0, "cohesive_energy_eV_per_atom": 5.83, "band_gap_eV": 0.0, "states_at_fermi_level_per_eV_per_atom": 0.38, "unenhanced_sommerfeld_coefficient_mJ_per_K2_per_mol_of_atoms": 0.89, "density_g_per_cm3": 7.54, "volume_Å3_per_atom": 15.55, "magnetic_order": "none", "dimensions_of_bonding": 3, "is_polar": false, "nearest_neighbours_Å": {"Ru–P": 2.34, "Y–P": 3.1}, "neighbours": {"Y": "8 P at 3.10 Å and 8 Ru at 3.13 Å [2 more P at 3.58 Å]", "Ru": "4 P at 2.34 Å, 4 Ru at 2.85 Å and 4 Y at 3.13 Å [RuP₄ tetrahedron, angles 105 to 119°]", "P": "4 Ru at 2.34 Å, 1 P at 2.41 Å and 4 Y at 3.10 Å"}, "lowest_mixture_of_other_formulas": [{"formula": "Y5Ru19P12", "space_group": "P-62m", "share_of_atoms": 0.697, "formation_energy_eV_per_atom": -0.937, "structure_is_from": "the Materials Project"}, {"formula": "YP", "space_group": "Fm-3m", "share_of_atoms": 0.206, "formation_energy_eV_per_atom": -1.872, "structure_is_from": "the Materials Project"}, {"formula": "RuP2", "space_group": "Pnnm", "share_of_atoms": 0.097, "formation_energy_eV_per_atom": -0.69, "structure_is_from": "the Materials Project"}], "energy_above_that_mixture_meV_per_atom": -26}, "structure": {"cell": {"a": 4.032, "c": 9.569}, "sites": [["Y", "2a", 0, 0, 0], ["Ru", "4d", 0, 0.5, 0.25], ["P", "4e", 0, 0, 0.3739]], "relaxed_in": "r²SCAN", "before_relaxation": {"source": "a calculated one from the Materials Project", "space_group": "I4/mmm", "cell": {"a": 4.036, "c": 9.547}, "sites": [["Y", "2a", 0, 0, 0], ["Ru", "4d", 0, 0.5, 0.25], ["P", "4e", 0, 0, 0.374]]}}, "notes_on_the_results": {"notes": ["Through its 8 P, Y shares faces with 4 Y, edges with 4 Y and 8 Ru, and corners with 16 Ru. Through its 4 P, Ru shares edges with 4 Y and 4 Ru, and corners with 8 Y and 4 Ru (Ru–P–Ru 119°).", "The relaxed crystal is itself among the listed phases, one from the Materials Project, and the Materials Project or the COD lists a sample in its space group.", "No lower state came from starting with parallel spins."]}, "run_times": {"relaxation_and_ground_state": ["r²SCAN single point, 5 runs (5 atoms): from 5 s (400 k-points, light settings) to 7 s (400 k-points, spin-polarised, light settings) on 4 vCPUs (AMD EPYC), summing to 32 s.", "r²SCAN relaxation, 2 runs (5 atoms): 9 s (512 k-points, 6 steps) and 15 s (1,152 k-points, 5 steps) on 4 vCPUs (AMD EPYC).", "r²SCAN single point with band energies (5 atoms, 576 k-points, bands at 284 k-points): 10 s on 4 vCPUs (AMD EPYC).", "Together these used 4.4 vCPU-minutes."]}}